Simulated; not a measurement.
{"formula": "LaTeO4Cl", "space_group": "C2/m", "property": "refractive index and optical absorption", "method": {"name": "r²SCAN by independent particles, moved to HSE06's gap, without excitons, local fields, phonons or spin–orbit coupling", "program": "dft", "known_error": "In our tests on 54 crystals with direct gaps over 1.2 eV, it missed the refractive index measured below the gap by 3% on average, while Abbe numbers were about a quarter too high, and absorption near the edge was often only half the measured."}, "notes": ["The onsets share the error of HSE06's gap. In our tests on 150 semiconductors to which it gave 1 to 4 eV, HSE06 missed the measured gap by 0.3 eV on average, and was up to about 1 eV too narrow in ionic ones.", "The remaining notes are on the crystal's structure and ground state.", "The gap in r²SCAN is typically 20 to 30% too narrow, by our tests."], "structure": {"cell": {"a": 10.713, "b": 7.584, "c": 7.182, "beta": 106.59}, "sites": [["La", "4i", 0.223, 0, 0.1256], ["Te", "4i", 0.364, 0, 0.7355], ["Cl", "4i", 0.014, 0, 0.7671], ["O", "4i", 0.2933, 0, 0.4765], ["O", "4i", 0.4609, 0, 0.1999], ["O", "8j", 0.1979, 0.3184, 0.1482]], "relaxed_in": "r²SCAN", "starting_structure": "a calculated one from the Alexandria database"}, "values": {"refractive_index_at_long_wavelengths": 1.81, "electronic_permittivity": 3.27, "refractive_index_at_589_nm": 1.85, "refractive_index_at_589_nm_by_polarisation": {"along b": 1.77, "at 5° from c": 1.87, "nearly perpendicular to the bc plane": 1.9}, "birefringence_at_long_wavelengths": 0.114, "birefringence_at_589_nm": 0.13, "abbe_number": 28, "onset_of_direct_absorption_at_1_per_μm_eV": 3.88, "onset_above_band_gap_eV": 0.14, "onset_of_direct_absorption_at_10_per_μm_eV": 4.64, "direct_absorption_at_589_nm_per_μm": 0, "efficiency_of_an_ideal_solar_cell_0.5_μm_thick_by_direct_absorption_percent": 0.2}, "ground_state": {"method": "r²SCAN", "program": "dft", "energy_above_hull_meV_per_atom": 100, "magnetic_order": "none"}, "notes_on_the_results": {"notes": ["Every transition is moved up by 0.96 eV, which makes the least direct gap 3.74 eV, as in HSE06. That is also its band gap.", "The transition across r²SCAN's least direct gap, at Γ, is weak: its Kane energy 2|p|²/m is 0.24 eV, as a mean over polarisations. The first transition at that point whose mean Kane energy is 1 eV or more lies 0.55 eV higher.", "Some polarisation reaches 1 per μm at 3.76 eV, and at 4.12 eV all of them do, a spread of 0.36 eV. The first polarisation lies along c and the last along b, 90° apart.", "Up to 11 eV, the mean ε₂, smoothed by 0.1 eV, has peaks of 2.1 at 6.7 eV and 5.5 at 9.2 eV.", "Local fields, which are strong in a molecule or a molecular ion, would lower the index most along its bonds, and can halve the birefringence. If p, d or f levels of Te form a band edge, spin–orbit coupling mixes them, which can brighten a weak or forbidden transition, though not one that parity forbids, and can shrink the spread between polarisations. r²SCAN misplaces the f levels of La, so the transitions from or to them are unreliable."]}, "run_times": {"this_property": ["HSE06 single point with band energies (14 atoms, 30 k-points, bands at 4 k-points): 31 s on 16 vCPUs (Intel Xeon).", "r²SCAN single point with independent-particle optics (14 atoms, 75 k-points, 137 bands, k·p interpolation between the k-points): 1.9 min on 4 vCPUs (Intel Xeon).", "r²SCAN single point with independent-particle optics (14 atoms, 75 k-points, 1 k-point for the optics, 50 empty bands): 45 s on 4 vCPUs (Intel Xeon).", "Together these used 19 vCPU-minutes."]}}